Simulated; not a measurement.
{"formula": "RbK3Th2Te6", "space_group": "C2/m", "property": "electric field gradients and quadrupole couplings", "method": {"name": "r²SCAN+rVV10", "program": "dft", "known_error": "In our tests on 74 crystals, 83 quadrupole couplings of various elements lay typically 10% from the measured ones, and within 25% four times in five, though small ones can be far off."}, "notes": ["The gradients are for atoms at rest. Vzz is the tensor's principal value of largest size. A coupling is the size of eQVzz/h, for the isotope's tabulated quadrupole moment Q (Stone, IAEA, INDC(NDS)-0833, 2021). A site's number counts its element's sites in the structure's order.", "Spin–orbit coupling is left out, which can move the gradients at and beside Th and Te. In our tests it moved some heavy elements' by next to nothing, and Bi's in Bi₂Se₃ by over half.", "We haven't compared a gradient at Th with measurement, so the known error doesn't cover it.", "The remaining notes are on the crystal's structure and ground state.", "The gap in r²SCAN+rVV10 is typically 20 to 30% too narrow, by our tests.", "With spin–orbit coupling a gap in r²SCAN+rVV10 is usually too narrow, so it needn't be nearer the real one than the gap without."], "caution": "Some of these results are doubtful; see the notes after them.", "structure": {"cell": {"a": 21.032, "b": 4.664, "c": 9.963, "beta": 104.04}, "sites": [["Rb", "2a", 0, 0, 0], ["K", "2c", 0, 0, 0.5], ["K", "4i", 0.3457, 0, 0.1666], ["Th", "4i", 0.3352, 0, 0.6679], ["Te", "4i", 0.177, 0, 0.1266], ["Te", "4i", 0.1761, 0, 0.5605], ["Te", "4i", 0.4808, 0, 0.7304]], "relaxed_in": "r²SCAN+rVV10", "starting_structure": "a calculated one from the Alexandria database"}, "values": {"sites": {"Rb": {"Vzz_1e21_V_per_m2": 3.35, "asymmetry": 0.91, "isotope": "87Rb", "quadrupole_coupling_size_MHz": 10.8, "highest_NQR_line_MHz": 6.12}, "K1": {"Vzz_1e21_V_per_m2": 2.32, "asymmetry": 0.21, "Vzz_axis": "at 85° to its shortest bond (to Te)", "isotope": "39K", "quadrupole_coupling_size_MHz": 3.39, "highest_NQR_line_MHz": 1.7}, "K2": {"Vzz_1e21_V_per_m2": -1.35, "asymmetry": 0.68, "Vzz_axis": "towards a neighbouring Te", "isotope": "39K", "quadrupole_coupling_size_MHz": 1.96, "highest_NQR_line_MHz": 1.05}, "Th": {"Vzz_1e21_V_per_m2": -11.0, "asymmetry": 0.75, "isotope": "229Th", "quadrupole_coupling_size_MHz": 828, "highest_NQR_line_MHz": 228}, "Te1": {"Vzz_1e21_V_per_m2": -6.66, "asymmetry": 0.15}, "Te2": {"Vzz_1e21_V_per_m2": -3.12, "asymmetry": 0.35}, "Te3": {"Vzz_1e21_V_per_m2": 2.86, "asymmetry": 0.4}}}, "ground_state": {"method": "r²SCAN+rVV10", "program": "dft", "energy_above_hull_meV_per_atom": 42, "magnetic_order": "none"}, "notes_on_the_results": {"notes": ["Where the asymmetry is near 1, Vzz's sign and axis say little."]}, "run_times": {"this_property": ["r²SCAN+rVV10 single point with electric field gradients (12 atoms, 96 k-points): 20 s on 16 vCPUs (Intel Xeon)."]}}